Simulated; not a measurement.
{"formula": "InF2", "space_group": "C2/c", "property": "refractive index and optical absorption", "method": {"name": "r²SCAN by independent particles, moved to HSE06's gap, without excitons, local fields, phonons or spin–orbit coupling", "program": "dft", "known_error": "In our tests on 54 crystals with direct gaps over 1.2 eV, it missed the refractive index measured below the gap by 3% on average, while Abbe numbers were about a quarter too high, and absorption near the edge was often only half the measured."}, "notes": ["The onsets share the error of HSE06's gap. In our tests on 31 oxides and halides of Zn, Cd, Ga, In, Ge, Sn or Sb, HSE06's gap was nearly always narrower than the measured one, by 0.55 eV on average.", "Coordinates of k are in the reciprocal axes of the conventional cell.", "The remaining notes are on the crystal's structure and ground state.", "The gap of a halide in r²SCAN is typically 25 to 35% too narrow, by our tests."], "caution": "Some of these results are doubtful; see the notes after them.", "values": {"refractive_index_at_long_wavelengths": 1.81, "electronic_permittivity": 3.28, "refractive_index_at_589_nm": 1.9, "refractive_index_at_589_nm_by_polarisation": {"nearly perpendicular to the bc plane": 1.87, "along b": 1.89, "at 4° from c": 1.93}, "birefringence_at_long_wavelengths": 0.047, "birefringence_at_589_nm": 0.061, "abbe_number": null, "onset_of_direct_absorption_at_1_per_μm_eV": 2.96, "onset_above_band_gap_eV": 1.04, "onset_of_direct_absorption_at_10_per_μm_eV": 3.99, "direct_absorption_at_589_nm_per_μm": 0.079, "efficiency_of_an_ideal_solar_cell_0.5_μm_thick_by_direct_absorption_percent": 6.6}, "structure": {"cell": {"a": 13.382, "b": 5.287, "c": 5.829, "beta": 106.36}, "sites": [["In", "4c", 0.25, 0.25, 0], ["In", "4e", 0, 0.2457, 0.25], ["F", "8f", 0.1045, 0.405, 0.9522], ["F", "8f", 0.2037, 0.0633, 0.6682]], "relaxed_in": "r²SCAN", "starting_structure": "a calculated one from the Alexandria database"}, "ground_state": {"method": "r²SCAN", "program": "dft", "energy_above_hull_meV_per_atom": 0, "magnetic_order": "none"}, "notes_on_the_results": {"notes": ["Every transition is moved up by 0.55 eV, which makes the least direct gap 1.92 eV, as in HSE06. That is also its band gap.", "The transition across r²SCAN's least direct gap, at the zone-boundary point k = (1, 0, 0), is forbidden or nearly so: its Kane energy 2|p|²/m is under 0.01 eV. The first transition at that point whose mean Kane energy is 1 eV or more lies 1.96 eV higher.", "Direct absorption that is under 1 per μm, but can still matter in a thick piece, begins at the least direct gap of 1.92 eV.", "Some polarisation reaches 1 per μm at 2.70 eV, and at 3.63 eV all of them do, a spread of 0.94 eV. The first polarisation lies along b and the last nearly perpendicular to the bc plane, 90° apart. In between, the strongest absorption falls back to 1.7 per μm, at 3.44 eV.", "Up to 9 eV, the mean ε₂, smoothed, has peaks of 6.0 at 4.6 eV and 3.3 at 6.5 eV.", "Light of 589 nm lies above the direct gap, so the index there is the real part of a complex one, which we haven't tested and which can change fast with the wavelength. The mean index rises by 0.0721 from 656 to 486 nm, for an Abbe number of 12.5, which doesn't count, since the crystal absorbs at or near those wavelengths.", "Sunlight (AM1.5G) offers 16.5 mA/cm² above the band gap of 1.92 eV, of which a film 500 nm thick on a mirror, with no reflection at its front, absorbs 4.5. With only the radiative loss of a perfect absorber with that gap, a film's efficiency would be 6.6%."]}, "run_times": {"this_property": ["HSE06 single point with band energies (12 atoms, 75 k-points, bands at 2 k-points): 22 s on 16 vCPUs (AMD EPYC).", "r²SCAN single point with independent-particle optics, 2 runs (12 atoms, 100 k-points): 10 s (1 k-point for the optics, 17 empty bands) and 9.1 min (41 empty bands) on 4 vCPUs (AMD EPYC).", "Together these used 43 vCPU-minutes."]}}